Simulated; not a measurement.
{"formula": "Na3Pu2SbSe6", "space_group": "C2/m", "property": "relaxed structure and formation energy", "method": {"name": "r²SCAN+rVV10", "program": "dft", "known_error": "On compounds of Pa to Cm in our tests, with or without rVV10, it missed over 50 measured formation enthalpies by 0.07 to 0.08 eV per atom and 147 volumes by 2.2% on average."}, "notes": ["A learned potential took the relaxation's first steps, and DFT finished it. No distortion of lower symmetry was looked for, except any that an order of spins or orbitals brings, so the crystal may be unstable against one.", "The values with spin–orbit coupling rest on a further run, with no atom moved and the spins started along c. All the others leave it out. With Pa to Cm we haven't tested the coupling's effect on the formation energy against measurement, and it can differ much between functionals and between programs.", "The hull is built from a list of measured and predicted phases of these elements, in the same method. Most of those were relaxed by a learned potential and then loosely by DFT, which in a few left the potential's cell as it was.", "In our tests the cohesive energies of Th to Cm missed by up to 1 eV per atom.", "The density takes Pu's mass number as 244.", "A label such as Na1 counts that element's sites, in the structure's order.", "The formation energy is relative to bcc Na, distorted δ-Pu (not its usual form, antiferromagnetic in r²SCAN+rVV10, unlike the real metal), rhombohedral Sb and trigonal Se.", "Our list of phases has no other structure of this formula, so none was compared.", "A partly filled 5f shell has several states in r²SCAN, and a calculation can end in one that is up to 0.1 eV per atom above the lowest, with another gap and another ranking of the magnetic orders.", "The moments on plutonium are the spins alone, without the orbital moment, which opposes the spin and is usually as large or larger. The real moments on plutonium, and their order, may be quite different, or they may vanish. With five 5f electrons plutonium's real moment is about 1 μB at most, and with six it is zero, so a larger spin here doesn't mean a larger real moment.", "Plutonium has no stable isotope, so this crystal is radioactive.", "r²SCAN+rVV10 can choose the wrong magnetic order, or give one to a crystal that really has none."], "caution": "Some of these results are doubtful; see the notes after them.", "structure": {"cell": {"a": 7.308, "b": 12.57, "c": 7.236, "beta": 109.55}, "sites": [["Na", "2a", 0, 0, 0], ["Na", "4g", 0, 0.3362, 0], ["Pu", "4h", 0, 0.1673, 0.5], ["Sb", "2d", 0, 0.5, 0.5], ["Se", "4i", 0.2491, 0, 0.7332], ["Se", "8j", 0.2426, 0.3354, 0.7373]], "relaxed_in": "r²SCAN+rVV10", "before_relaxation": {"source": "a calculated one from the Alexandria database", "space_group": "C2/m", "cell": {"a": 7.286, "b": 12.617, "c": 7.371, "beta": 109.18}, "sites": [["Na", "2a", 0, 0, 0], ["Na", "4g", 0, 0.3366, 0], ["Pu", "4h", 0, 0.167, 0.5], ["Sb", "2d", 0, 0.5, 0.5], ["Se", "4i", 0.2429, 0, 0.7298], ["Se", "8j", 0.2436, 0.3333, 0.7309]]}}, "values": {"formation_energy_eV_per_atom": -1.418, "energy_above_hull_meV_per_atom": 8, "cohesive_energy_eV_per_atom": 3.9, "band_gap_eV": 0.68, "gap_is_direct": false, "least_direct_gap_eV": 0.72, "density_g_per_cm3": 6.11, "volume_Å3_per_atom": 26.1, "magnetic_order": "ferromagnetic", "kind_of_order_is_decided_in_this_method": false, "net_moment_μB_per_formula_unit": 10.0, "formation_energy_with_spin_orbit_eV_per_atom": -1.4, "band_gap_with_spin_orbit_eV": 0.64, "dimensions_of_bonding": 3, "is_polar": false, "nearest_neighbours_Å": {"Sb–Se": 2.88, "Pu–Se": 2.92, "Na–Se": 2.99}, "neighbours": {"Na1": "6 Se (4 at 3.01 and 2 at 3.06 Å) [NaSe₆ octahedron, angles 87 to 93°]", "Na2": "6 Se (2 at 2.99, 2 at 3.00 and 2 at 3.07 Å) [NaSe₆ octahedron]", "Pu": "6 Se (4 at 2.92 and 2 at 2.94 Å) [PuSe₆ octahedron, angles 86 to 93°]", "Sb": "6 Se (2 at 2.88 and 4 at 2.89 Å) [SbSe₆ octahedron]", "Se1": "1 Sb at 2.88 Å, 2 Pu at 2.92 Å and 3 Na (2 at 2.99 and 1 at 3.06 Å)", "Se2": "1 Sb at 2.89 Å, 2 Pu at 2.92 and 2.94 Å and 3 Na (1 at 3.00, 1 at 3.01 and 1 at 3.07 Å)"}, "lowest_mixture_of_other_formulas": [{"formula": "NaPuSe2", "space_group": "R-3m", "share_of_atoms": 0.667, "formation_energy_eV_per_atom": -1.763, "structure_is_by_analogy": true}, {"formula": "NaSbSe2", "space_group": "C2/c", "share_of_atoms": 0.333, "formation_energy_eV_per_atom": -0.751, "structure_is_by_analogy": true}], "energy_above_that_mixture_meV_per_atom": 8}, "notes_on_the_results": {"notes": ["Through its 6 Se, each Na shares edges with 6 Na, 4 Pu and 2 Sb, and corners with 4 Pu and 2 Sb. Through its 6 Se, Pu shares edges with 6 Na, 3 Pu and 3 Sb, and corners with 6 Na. Through its 6 Se, Sb shares edges with 6 Na and 6 Pu, and corners with 6 Na.", "The magnetic order is undecided, since the lowest states are too close to rank with confidence.", "The band gap is indirect, from a point near k = (0.14, 0.02, −0.1) to the zone-boundary point k = (0.5, 0.5, 0). Both edges of the gap belong to the majority spin. The least direct gap within one spin lies at a point near k = (0.21, 0, −0.05). r²SCAN puts the filled 5f levels of plutonium too high and the empty ones too low, so the real gap may be much wider than r²SCAN's. Here k is in the reciprocal axes of the conventional cell.", "Spin–orbit coupling changes the gap by at most a third, and on average narrows the direct gaps by under a third of the least one, so the bands are taken not to be inverted by it.", "A run with spin–orbit coupling can settle in several states, so it was started both afresh and from the saved density of a run without the coupling. The start from the density gives the values with the coupling, since it ended 5 meV per Pu atom below the fresh start, which had a gap of 0.53 eV. These starts can't rule out a still lower state. Each run that read the density was on the DFT code, and its time includes a repeat of the run that saved it."]}, "run_times": {"relaxation_and_ground_state": ["The learned potential PET-OMat, first guess at the structure, which DFT may not use (12 atoms): 12 s on 4 vCPUs (Intel Xeon).", "r²SCAN+rVV10 single point, 4 runs (12 atoms, spin-polarised): from 3.6 min (40 k-points, light settings) to 9.5 min (36 k-points) on 4 vCPUs (Intel Xeon), summing to 28 min.", "r²SCAN+rVV10 single point, 15 runs (spin-polarised): from 46 s (24 atoms, 20 k-points, light settings) to 9.7 min (24 atoms, 24 k-points, light settings) on 16 vCPUs (Intel Xeon), summing to 47 min.", "r²SCAN+rVV10 relaxation, 2 runs (spin-polarised): 2.1 min (24 atoms, 30 k-points, 5 steps) and 6.0 min (12 atoms, 4×4×4 k-mesh, 6 steps) on 16 vCPUs.", "r²SCAN+rVV10 single point with band energies, 4 runs (12 atoms, spin-polarised): from 90 s (36 k-points, bands at 19 k-points) to 8.3 min (150 k-points, bands at 69 k-points) on 16 vCPUs (Intel Xeon), summing to 25 min.", "r²SCAN+rVV10+SOC single point with band energies, 2 runs (12 atoms, 36 k-points): 5.0 min (bands at 19 k-points) and 13 min (with a search for the band edges over many further k-points) on 16 vCPUs (Intel Xeon).", "r²SCAN+rVV10+SOC single point with band energies, 2 runs (12 atoms, 36 k-points): 18 min (bands at 19 k-points) and 62 min (with a search for the band edges over many further k-points) on 4 vCPUs (Intel Xeon).", "Together these used 33 vCPU-hours."]}}